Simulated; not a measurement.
{"formula": "Ba2Mg3Pt2", "space_group": "C2/m", "property": "relaxed structure and formation energy", "method": {"name": "r²SCAN", "program": "our DFT code", "known_error": "On alloys and other crystals with few anions or none in our tests, it missed measured formation enthalpies by 0.05 eV per atom and volumes by 1.5% on average. Its competing phases and elements may have used any of our builds. Put on one zero, their energies agreed within 0.13 meV per atom in nine of ten, but about one magnetic run in fifty ended in another state."}, "notes": ["A learned potential took the relaxation's first steps, and DFT finished it. No distortion of lower symmetry was looked for, except any that an order of spins or orbitals brings, so the crystal may be unstable against one.", "The values with spin–orbit coupling rest on a further run, with no atom moved. All the others leave it out. In our tests on six compounds, our DFT code and VASP differed by 0.01 eV per atom on average in the coupling's effect on the formation energy.", "The hull is built from a list of measured and predicted phases of these elements, in the same method. Most of those were relaxed by a learned potential and then loosely by DFT, which in a few left the potential's cell as it was.", "In our tests the cohesive energies of 22 transition metals missed by 0.4 eV per atom on average, and a compound carries its elements' errors in proportion.", "The states at the Fermi level are averaged over about 0.1 eV.", "A label such as Mg1 counts that element's sites, in the structure's order.", "The formation energy is relative to bcc Ba, hcp Mg and fcc Pt.", "Our list of phases has no other structure of this formula, so none was compared."], "structure": {"cell": {"a": 11.782, "b": 4.367, "c": 8.169, "beta": 117.61}, "sites": [["Ba", "4i", 0.3613, 0, 0.2252], ["Mg", "2a", 0, 0, 0], ["Mg", "4i", 0.1547, 0, 0.427], ["Pt", "4i", 0.3617, 0, 0.7837]], "relaxed_in": "r²SCAN", "before_relaxation": {"source": "a calculated one from the Alexandria database", "space_group": "C2/m", "cell": {"a": 11.841, "b": 4.396, "c": 8.195, "beta": 117.36}, "sites": [["Ba", "4i", 0.3623, 0, 0.225], ["Mg", "2a", 0, 0, 0], ["Mg", "4i", 0.1538, 0, 0.4271], ["Pt", "4i", 0.3594, 0, 0.783]]}}, "values": {"formation_energy_eV_per_atom": -0.633, "energy_above_hull_meV_per_atom": 43, "cohesive_energy_eV_per_atom": 3.57, "band_gap_eV": 0.0, "states_at_fermi_level_per_eV_per_atom": 0.45, "unenhanced_sommerfeld_coefficient_mJ_per_K2_per_mol_of_atoms": 1.06, "density_g_per_cm3": 6.58, "volume_Å3_per_atom": 26.6, "magnetic_order": "none", "formation_energy_with_spin_orbit_eV_per_atom": -0.606, "band_gap_with_spin_orbit_eV": 0.0, "states_at_fermi_level_with_spin_orbit_per_eV_per_atom": 0.45, "dimensions_of_bonding": 3, "is_polar": false, "nearest_neighbours_Å": {"Mg–Pt": 2.73, "Ba–Pt": 3.3}, "neighbours": {"Ba": "4 Pt (1 at 3.30, 2 at 3.39 and 1 at 3.61 Å), 8 Mg at 3.52 to 3.77 Å and 3 Ba (2 at 4.03 and 1 at 4.15 Å)", "Mg1": "4 Pt at 2.81 Å, 2 Mg at 3.10 Å and 6 Ba (4 at 3.69 and 2 at 3.77 Å) [icosahedron]", "Mg2": "3 Pt (2 at 2.73 and 1 at 2.80 Å), 3 Mg (2 at 2.96 and 1 at 3.10 Å) and 5 Ba (1 at 3.52, 2 at 3.66 and 2 at 3.76 Å)", "Pt": "5 Mg (2 at 2.73, 1 at 2.80 and 2 at 2.81 Å), 4 Ba (1 at 3.30, 2 at 3.39 and 1 at 3.61 Å) and 1 Pt at 3.53 Å"}, "lowest_mixture_of_other_formulas": [{"formula": "BaMg2Pt", "space_group": "Cmcm", "share_of_atoms": 0.571, "formation_energy_eV_per_atom": -0.619, "structure_is_from": "OQMD"}, {"formula": "BaMgPt", "space_group": "P4/nmm", "share_of_atoms": 0.429, "formation_energy_eV_per_atom": -0.753, "structure_is_from": "OQMD"}], "energy_above_that_mixture_meV_per_atom": 43}, "notes_on_the_results": {"notes": ["No moments survive from a start with parallel spins."]}, "run_times": {"relaxation_and_ground_state": ["The learned potential PET-MAD, first guess at the structure, which DFT may not use (7 atoms): 14 s on 4 vCPUs (Intel Xeon).", "Our DFT code, r²SCAN single point, 3 runs (7 atoms): from 12 s (192 k-points, light settings) to 21 s (192 k-points, spin-polarised, light settings) on 4 vCPUs (AMD EPYC), summing to 52 s.", "Our DFT code, r²SCAN single point (7 atoms, 480 k-points): 9 s on 16 vCPUs (AMD EPYC).", "Our DFT code, r²SCAN relaxation (7 atoms, 240 k-points, 6 steps): 11 s on 16 vCPUs (AMD EPYC).", "Our DFT code, r²SCAN single point with band energies (7 atoms, 240 k-points, bands at 334 k-points): 11 s on 16 vCPUs (AMD EPYC).", "Our DFT code, r²SCAN single point with density of states (7 atoms, 108 k-points, 864-point k-mesh for the density of states): 11 s on 16 vCPUs (AMD EPYC).", "Our DFT code, r²SCAN+SOC single point with density of states (7 atoms, 108 k-points, 864-point k-mesh for the density of states): 27 s on 16 vCPUs (AMD EPYC).", "Together these used 23 vCPU-minutes."]}}